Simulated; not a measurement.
{"formula": "YCrF6", "space_group": "C2/m", "property": "refractive index and optical absorption", "method": {"name": "r²SCAN+U+rVV10 by independent particles, moved to HSE06's gap, without excitons, local fields, phonons or spin–orbit coupling", "program": "dft", "known_error": "We have no test on magnets, and in our tests on 54 other crystals with direct gaps over 1.2 eV, it missed the refractive index measured below the gap by 3% on average."}, "notes": ["In a magnet one shift for all transitions is crude, and those within an ion's own shell, which colour many such crystals, are missing. Local fields would lower the index and the absorption most for light polarised perpendicular to its layers. In our tests on four layered semiconductors, that index less the one within the layers was 0.2 to 0.6 too high, so a large birefringence may be half the real one, and a small one many times too small or of the wrong sign.", "The onsets share the error of HSE06's gap. In our tests on 44 magnetic insulators of 3d metals, HSE06 missed the measured gap, mostly an edge of absorption, by 0.7 eV on average, and was usually too wide.", "Coordinates of k are in the reciprocal axes of the conventional cell.", "The remaining notes are on the crystal's structure and ground state.", "In our tests on five chlorides and bromides, the gap in r²SCAN with a U was up to 1.5 eV too narrow. We have tested no fluoride, whose gap may be several eV too narrow.", "r²SCAN+U+rVV10 can choose the wrong magnetic order, or give one to a crystal that really has none."], "caution": "Some of these results are doubtful; see the notes after them.", "values": {"refractive_index_at_long_wavelengths": 1.54, "electronic_permittivity": 2.38, "refractive_index_at_589_nm": 1.55, "refractive_index_at_589_nm_by_polarisation": {"along b": 1.51, "at 32° from c": 1.56, "at 44° from a": 1.59}, "birefringence_at_long_wavelengths": 0.077, "birefringence_at_589_nm": 0.079, "abbe_number": 75, "onset_of_direct_absorption_at_1_per_μm_eV": 6.02, "onset_above_band_gap_eV": 0.24, "onset_of_direct_absorption_at_10_per_μm_eV": 8.24, "direct_absorption_at_589_nm_per_μm": 0, "efficiency_of_an_ideal_solar_cell_0.5_μm_thick_by_direct_absorption_percent": 0.0}, "structure": {"cell": {"a": 5.296, "b": 7.788, "c": 5.03, "beta": 101.4}, "sites": [["Y", "2a", 0, 0, 0], ["Cr", "2d", 0, 0.5, 0.5], ["F", "4i", 0.2262, 0, 0.6901], ["F", "8j", 0.1884, 0.3395, 0.755]], "relaxed_in": "r²SCAN+U+rVV10 (U = 1 eV on Cr)", "starting_structure": "a calculated one from the Alexandria database"}, "ground_state": {"method": "r²SCAN+U+rVV10", "program": "dft", "energy_above_hull_meV_per_atom": 117, "magnetic_order": "ferromagnetic", "kind_of_order_is_decided_in_this_method": false}, "notes_on_the_results": {"notes": ["Every transition is moved up by 1.76 eV, which makes the least direct gap 5.80 eV, as in HSE06. That is also its band gap, to within 0.02 eV.", "The transition across r²SCAN+U+rVV10's least direct gap, at the zone-boundary point k = (0.5, 0.5, −0.5), is forbidden or nearly so: its Kane energy 2|p|²/m is under 0.01 eV. No transition at that point up to 3.0 eV higher has a mean Kane energy of 1 eV.", "Some polarisation reaches 1 per μm at 5.96 eV, but from 6.30 to 7.90 eV none does, and only at 8.20 eV do they all. The first polarisation lies along b and the last at 30° from a, 90° apart. In between, the strongest absorption falls back to 0.00 per μm, at 6.72 eV.", "Up to 13 eV, the mean ε₂, smoothed by 0.1 eV, has peaks of 2.7 at 10.1 eV and 2.5 at 11.3 eV.", "A weaker band lies below the main absorption, and the onset at 1 per μm may be either's.", "The remaining notes are on the crystal's structure and ground state.", "Another structure of this formula, one from OQMD in space group Fm-3m, lies 33 meV per atom below the crystal.", "The magnetic order is undecided, since the lowest states are too close to rank with confidence.", "The gap depends on the order: in r²SCAN+U+rVV10 and on the same k-points, another state, with opposed spins and no net moment, has a gap that is 0.19 eV wider."]}, "run_times": {"this_property": ["HSE06 single point with band energies (8 atoms, 63 k-points, bands at 6 k-points, spin-polarised): 14 s on 16 vCPUs (AMD EPYC).", "r²SCAN+U+rVV10 single point with independent-particle optics (8 atoms, 392 k-points, 196-point k-mesh for the optics, 69 bands, k·p interpolation between the k-points, spin-polarised): 30 s on 16 vCPUs (AMD EPYC).", "r²SCAN+U+rVV10 single point with independent-particle optics (8 atoms, 392 k-points, 1 k-point for the optics, 24 empty bands, spin-polarised): 21 s on 16 vCPUs (AMD EPYC).", "Together these used 17 vCPU-minutes."]}}